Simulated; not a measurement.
{"formula": "Sr4PbTe5", "space_group": "I4/mmm", "property": "effective masses", "method": {"name": "r²SCAN+rVV10 without spin–orbit coupling or phonons, as the bare bands' conductivity masses, averaged over each edge's carriers at 300 K", "program": "The DFT code and BoltzTraP2 26.3.1", "known_error": "Without spin–orbit coupling, masses in compounds of Tl, Pb, Bi, Po or At can be far off, and in our tests on two lead chalcogenides were about four times the measured ones or more."}, "notes": ["A carrier's mass is the harmonic mean over directions.", "The distance to the next band is the least at one k-point, among the states within 0.1 eV of the edge.", "Spin–orbit coupling on its heavy atoms can change the masses markedly.", "Values are capped at 50 mₑ. A heavier mass is only rough, and the interpolation's noise can make it far too light.", "Coordinates of k are in the reciprocal axes of the conventional cell.", "The remaining notes are on the crystal's structure and ground state.", "Without spin–orbit coupling, the gap in r²SCAN+rVV10 of a compound of Pb, Bi or Po can be far wider than the real one, as it is in PbTe and Bi₂Te₃.", "With spin–orbit coupling a gap in r²SCAN+rVV10 is usually too narrow, so it needn't be nearer the real one than the gap without."], "values": {"electron_mass_mₑ": 0.22, "electron_masses_by_direction_mₑ": {"in the ab plane": 0.15, "along c": "over 50"}, "electron_density_of_states_mass_mₑ": 0.83, "effective_density_of_conduction_states_at_300_K_per_cm3": 1.9e+19, "conduction_bottom_at": "zone-boundary point k = (0.5, 0, 0.5)", "distance_to_the_next_conduction_band_eV": 0.32, "hole_mass_mₑ": 0.28, "hole_masses_by_direction_mₑ": {"in the ab plane": 0.19, "along c": "over 50"}, "hole_density_of_states_mass_mₑ": 1.0, "effective_density_of_valence_states_at_300_K_per_cm3": 2.5e+19, "valence_top_at": "zone-boundary point k = (0.5, 0, 0.5)", "distance_to_the_next_valence_band_eV": 0.46}, "structure": {"cell": {"a": 4.688, "c": 33.226}, "sites": [["Sr", "4e", 0, 0, 0.1998], ["Sr", "4e", 0, 0, 0.4008], ["Pb", "2a", 0, 0, 0], ["Te", "2b", 0, 0, 0.5], ["Te", "4e", 0, 0, 0.0989], ["Te", "4e", 0, 0, 0.3002]], "relaxed_in": "r²SCAN+rVV10", "starting_structure": "a calculated one from the Alexandria database"}, "ground_state": {"method": "r²SCAN+rVV10", "program": "dft", "energy_above_hull_meV_per_atom": 7, "magnetic_order": "none"}, "notes_on_the_results": {"notes": ["Electrons, whose edge lies at the zone-boundary point k = (0.5, 0, 0.5): 0.15 mₑ in the ab plane and 2200 along c, with a harmonic mean of 0.22. Their density-of-states mass, with all bands and valleys, is 0.83 mₑ. At the edge's own wavevector, the next band lies 0.34 eV higher. Among the states within 0.1 eV of the edge, that vertical distance falls to about 0.32 eV.", "Holes, whose edge lies at the zone-boundary point k = (0.5, 0, 0.5): 0.19 mₑ in the ab plane and over 390 along c, with a harmonic mean of 0.28. Their density-of-states mass, with all bands and valleys, is 1.01 mₑ. At the edge's own wavevector, the next band lies 0.53 eV lower. Among the states within 0.1 eV of the edge, that vertical distance falls to about 0.46 eV."]}, "run_times": {"this_property": ["r²SCAN+rVV10 single point with band energies, 2 runs (10 atoms, 25 k-points): 10 s (bands at 2 k-points) and 18 s (bands at 30 k-points) on 4 vCPUs (Intel Xeon).", "r²SCAN+rVV10 single point with band energies, 5 runs (10 atoms, 25 k-points): from 12 s (bands at 320 k-points) to 26 s (bands at 265 k-points) on 16 vCPUs, summing to 1.7 min.", "BoltzTraP2, band interpolation and Boltzmann transport (10 atoms, 7 bands, 666 irreducible k-points): 31 s on 4 vCPUs (AMD EPYC).", "Together these used 31 vCPU-minutes."]}}